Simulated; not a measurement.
{"film": "amorphous In–Ga–Zn oxide (In:Ga:Zn = 1:1:4)", "defect": "an added O₂ molecule", "series": "O₂ molecules in amorphous In–Ga–Zn oxide (In:Ga:Zn = 1:1:4), from site to site", "method": "Plane-wave PAW DFT in our DFT code, at the one k-point (¼, ¼, ¼) and at the film's own fixed lattice. r²SCAN found the structures, with the middle of a smooth cutoff at 330 eV in the searches and then at 540 eV. HSE06, DD-PBE0 and HISS are single points at those structures, at 510 eV. DD-PBE0 has 1/ε∞ = 0.272 of exact exchange, by the film's calculated ε∞, and HISS is a double range-separated hybrid. An even number of electrons was relaxed without spin, and then tested for a lower magnetic state in r²SCAN, but not in the hybrids. \"HSE06, relaxed\" is no single point, but has each structure converged again in HSE06. At each charge DFT relaxed starting structures about the site. Where a first round of those gave a form of the wanted sort, with an even number of electrons, a learned potential proposed more. The lowest form of that sort was taken, which needn't be the lowest in the cell. Where hops were searched, it then settled, step by step, into any lower minimum that it reaches with its charge kept, either over less than 0.2 eV or, if that minimum is no hop away, by a way no higher than its lowest hop. The film wasn't annealed about it. The two added O stay bonded: as a molecule at 0, a superoxide at −1 and a peroxide at −2. Unlike other even forms, the molecule was relaxed with spin, as a triplet, and has to keep at least 1.4 of its spin of 2 on its own atoms. Two separate added O may lie lower, and so may the charge −4, as two oxide ions. The first starts lay within about 3.5 Å of the chosen O, and were followed wherever they relaxed to. No dispersion correction was added, which would lower a molecule's energy in the film. Its turning and rattling are treated as harmonic vibrations, which is crude in a wide void. A formation energy has the Fermi level at the same method's conduction edge, counts O from ½O₂ at rest, and has Kumagai and Oba's correction for a charge's images. A level (q/q′) is the Fermi level at which those charges' lowest forms tie. Unless they say otherwise, levels are counted from the same method's conduction edge in the perfect cell, with its atoms at rest, so a positive one is in the band. The valence edge is that cell's highest filled level, and a level under it means that the holes would rather be in the band. Two charges' forms may lie at different places, and what is calculated from both then includes the energy of that move. The edges are from a 2×2×2 mesh through Γ. Electrons that spread over more than a quarter of the atoms are the band's, and give no value. Atoms' charges and spins, lengths and harmonic wavenumbers are r²SCAN's, the last with all but the defect's own atoms held. A free energy adds the ideal gases, those atoms' modes and an O₂'s spin states, less the chosen O's three modes for each O of the film that those atoms include or replace, and no other change in the film's vibrations or edges. To see whether the glass itself had relaxed, each of r²SCAN's forms was undone and relaxed, which can miss a gain. A form one hop away wasn't, and may include one. It's the end of a hop that was recorded, and others may end lower. In, Ga and Zn count as bonded to O, F or N within 2.65, 2.35 and 2.5 Å, and to Cl within 0.35 more. Two anions are bonded within 2.1 Å, or 2.3 with Cl. A metal's count of O leaves out an added O₂. Its bond to O is broken or made if it passes that length by 0.15 Å on both sides. Coordinates are in Å from the middle of the defect's anions, or from the O that has most of a lone hole, as are a form's distances to the chosen site and to other forms. The film's change leaves out any atom that is added or taken out, with its bonds.", "film's_making": "The film is modelled by 6 cubic, periodic and stoichiometric cells of 156 atoms, with no surface and no hydrogen of their own. A learned potential cooled each from a melt, at 10 K/ps from 1,900 to 700 K, at no pressure. 2 more of this film's cells were dropped for beginning to crystallise. r²SCAN relaxed the cells to zero pressure, though a cube keeps a shear stress of about 1 GPa, and aged them: it put a vacancy (neutral, and +2) or a proton at each O, or a hydride beside each metal atom, relaxed, undid that and relaxed again, and kept any form that was over 0.04 eV lower with no O–O or metal–metal bond. A wider search can still find lower ones. A sputtered or ALD film isn't made so, and its structure may differ.", "known_errors": "At 30 sites of ten such defects in three compositions, r²SCAN's search was repeated with up to twice the starts and other random shakes. Of their 55 forms, 51 kept their energy within 0.05 eV. The other four differed by 0.3 to 0.5 eV (20 to 35% of r²SCAN's mean gap), two each way, so a search can miss a lower form. In cells four times as large, relaxed again in r²SCAN at the lower cutoff and with no new search, 55 formation energies moved by 0.13 eV, and 39 levels by 0.12 (root mean squares; both about 9% of that gap). Those of charged added O, of two holes and of two trapped electrons moved by up to 0.5. At the same structures, 16 r²SCAN levels differed in VASP by 0.04 eV, and 47 formation energies by 0.08 (root mean squares; 3 and 6% of that gap). From each method's conduction edge, 27 two-electron levels of added O, and of N, F or Cl in an O's place, lay on average 0.60 eV higher in r²SCAN than in the RPA with G₀W₀'s edge, and 0.42 higher in HSE06 (20 and 14% of G₀W₀'s gap). DD-PBE0's and HISS's differed from the RPA's by 2 and 4% of it (root mean squares).", "lab_check": "No energy or level of this defect in an amorphous film was compared with a measurement, so those and their trends with composition are unchecked. We found no sound measured energy of a peroxide of In, Ga or Zn. In crystals, the enthalpies of making Li₂O₂, SrO₂ and BaO₂ from their metals' oxides and O₂ were compared with measured ones, at 298 K and with r²SCAN's harmonic modes. HSE06's were too high by 0.29 eV for each added O (a root mean square; 49% of their size), which misses our bar of 0.2 eV, DD-PBE0's by 49%, HISS's by 41% and r²SCAN's by 27%. HSE06's changes between metals were off by 17% of the measured changes, within our bar of 50%. HSE06's gap of amorphous InGaZnO₄ is 21% under measured ones, and DD-PBE0's and HISS's are 8 to 9% over.", "cell": {"atoms": "In12 Ga12 Zn48 O84", "side_Å": 12.46, "film's_density_g/cm³": 5.7}, "site": "cell 3, site 151, an O that was chosen beside its cell's widest void", "cell's_gap_eV": {"r²SCAN": 1.22, "HSE06": 2.38, "DD-PBE0": 3.29, "HISS": 3.27, "HSE06, relaxed": 2.44}, "calculated_static_permittivity_in_the_correction": 12.2, "charges": [{"charge": "0", "starting_structures": "28, of which 4 shared their charge with a band, or had another spin on the molecule", "it_is": "a triplet O₂ molecule", "bonds": ["O–O at 1.219 Å"], "its_anions": [{"atom": "O", "its_metals_(and_how_many_O_each_has)": "Zn at 2.48 Å (4 O)", "Bader_charge_e": -0.06, "spin": 0.89}, {"atom": "O", "its_metals_(and_how_many_O_each_has)": "none", "Bader_charge_e": -0.11, "spin": 0.88}], "from_the_chosen_site_Å": 3.14, "film's_change": {"furthest_move": "O by 0.15 Å"}, "its_own_atoms'_wavenumbers_cm⁻¹": [1484, 224, 193, 138, 127, 101], "formation_energy_eV": {"r²SCAN": 0.53, "HSE06": 1.04, "DD-PBE0": 1.02, "HISS": 0.99, "HSE06, relaxed": 1.02}, "to_add_for_a_free_energy_eV": {"against": "0.2 bar of O₂", "100 °C": 0.63, "250 °C": 0.86}}, {"charge": "−1", "starting_structures": "14, of which 1 shared their charge with a band, or had another spin on the molecule", "it_is": "a superoxide ion", "bonds": ["O–O at 1.328 Å"], "its_anions": [{"atom": "O", "its_metals_(and_how_many_O_each_has)": "Zn at 2.18 Å (4 O)", "Bader_charge_e": -0.33, "spin": 0.52}, {"atom": "O", "its_metals_(and_how_many_O_each_has)": "Ga at 2.07 Å (4 O), Zn at 2.26 Å (4 O)", "Bader_charge_e": -0.48, "spin": 0.38}], "from_the_chosen_site_Å": 3.48, "film's_change": {"furthest_move": "O by 0.37 Å"}, "its_own_atoms'_wavenumbers_cm⁻¹": [1165, 425, 271, 232, 210, 143], "highest_filled_Kohn–Sham_level,_where_it's_over_the_valence_edge_and_lies_at_the_defect,_from_the_conduction_edge_eV": {"r²SCAN": -0.56, "HSE06": -1.82, "DD-PBE0": -2.75, "HISS": -2.84, "HSE06, relaxed": -1.7}, "formation_energy_eV": {"r²SCAN": 0.19, "HSE06": 0.39, "DD-PBE0": -0.02, "HISS": -0.11, "HSE06, relaxed": 0.35}, "of_which_the_images'_correction_in_r²SCAN_eV": 0.11, "to_add_for_a_free_energy_eV": {"against": "0.2 bar of O₂", "100 °C": 0.7}}, {"charge": "−2", "starting_structures": "40", "it_is": "a peroxide ion", "bonds": ["O–O at 1.498 Å"], "its_anions": [{"atom": "O", "its_metals_(and_how_many_O_each_has)": "Zn at 1.99 Å (3 O), Zn at 2.12 Å (4 O), Zn at 2.13 Å (4 O)", "Bader_charge_e": -0.72}, {"atom": "O", "its_metals_(and_how_many_O_each_has)": "Ga at 1.98 Å (4 O), Zn at 2.43 Å (4 O), Zn at 2.43 Å (4 O)", "Bader_charge_e": -0.74}], "from_the_chosen_site_Å": 3.5, "film's_change": {"furthest_move": "Zn by 1.32 Å", "move_over_0.5_Å": "1 Zn and 2 O", "bonds_broken": "4 Zn–O", "bonds_made": "2 Zn–O"}, "atoms_within_3.5_Å_xyz": "O 0.44 0.41 -0.45; O -0.44 -0.41 0.45; Zn 1.64 0.76 1.27; Zn -0.96 1.56 -1.26; Ga -1.40 0.79 1.70; Zn 2.03 -0.73 -1.27; O 2.23 -1.07 0.79; Zn 0.83 -2.23 1.43; O -1.51 2.30 0.49; O 0.13 1.09 2.68; O -1.99 -2.17 -1.01; Zn -2.26 -1.96 0.88; O 0.84 -2.02 -2.29; O -1.99 0.58 -2.54; O -2.90 -0.28 1.62; Ga -0.43 -3.03 -1.45; O 1.63 2.85 0.93; O -0.80 -2.22 2.47; O 0.25 3.14 -1.50", "its_own_atoms'_wavenumbers_cm⁻¹": [844, 515, 426, 299, 276, 200], "highest_filled_Kohn–Sham_level,_where_it's_over_the_valence_edge_and_lies_at_the_defect,_from_the_conduction_edge_eV": {"r²SCAN": -0.5, "HSE06": -1.68, "DD-PBE0": -2.6, "HISS": -2.62, "HSE06, relaxed": -1.63}, "formation_energy_eV": {"r²SCAN": 0.02, "HSE06": -0.07, "DD-PBE0": -0.88, "HISS": -1.15, "HSE06, relaxed": -0.12}, "of_which_the_images'_correction_in_r²SCAN_eV": 0.43, "to_add_for_a_free_energy_eV": {"against": "0.2 bar of O₂", "100 °C": 0.76}}], "between_the_charges'_forms_in_r²SCAN_Å": {"0 and −1": 0.4, "0 and −2": 0.8, "−1 and −2": 0.6}, "levels_from_the_conduction_edge_eV": {"(0/−2)": {"r²SCAN": -0.25, "HSE06": -0.55, "DD-PBE0": -0.95, "HISS": -1.07, "HSE06, relaxed": -0.57}, "(0/−1)": {"r²SCAN": -0.34, "HSE06": -0.65, "DD-PBE0": -1.04, "HISS": -1.11, "HSE06, relaxed": -0.66}, "(−1/−2)": {"r²SCAN": -0.17, "HSE06": -0.46, "DD-PBE0": -0.86, "HISS": -1.04, "HSE06, relaxed": -0.47}}, "correlation_energy_U,_the_second_electron's_level_less_the_first's_eV": {"r²SCAN": 0.16, "HSE06": 0.19, "DD-PBE0": 0.18, "HISS": 0.07, "HSE06, relaxed": 0.19}, "stablest_of_these_charges_at_the_conduction_edge,_before_any_hop": {"r²SCAN": "−2", "HSE06": "−2", "DD-PBE0": "−2", "HISS": "−2", "HSE06, relaxed": "−2"}, "those_methods_agree_on_it": true, "note_on_the_runs": "A run of rough relaxations has up to four, with the time of all and the steps of the longest.", "run_times": ["rough r²SCAN relaxations of a search, in our DFT code, 8 runs (156 to 158 atoms): 44 to 2,131 s each on 8 vCPUs (AMD EPYC, Intel Xeon).", "rough r²SCAN relaxations of a search, in our DFT code, 28 runs (156 to 158 atoms): 92 to 3,285 s each on 4 vCPUs (AMD EPYC, Intel Xeon).", "relaxations with a learned potential, and not DFT, 2 runs (158 atoms): 5 to 6 s each on one shared H100.", "r²SCAN relaxation and single point, in our DFT code (158 atoms): 1,136 s on 16 vCPUs (Intel Xeon).", "single points in HSE06, DD-PBE0, HISS, with the search for lower states, in our DFT code, 3 runs (158 atoms): 64 to 135 s each on one H100.", "HSE06 relaxation and single point, in our DFT code (158 atoms): 4,062 s on 32 vCPUs (Intel Xeon).", "r²SCAN force constants by finite differences, in our DFT code, 4 runs (156 to 158 atoms): 176 to 681 s each on 8 vCPUs (AMD EPYC, Intel Xeon).", "r²SCAN relaxation and single point, in our DFT code, 2 runs (158 atoms): 395 to 704 s each on 8 vCPUs (Intel Xeon).", "HSE06 relaxation and single point, in our DFT code, 2 runs (158 atoms): 38 to 53 s each on one H100.", "the molecule O₂ in each method, in our DFT code (2 atoms): 50 s on one H200.", "r²SCAN relaxation and single point, in our DFT code (156 atoms): 13 s on one H200.", "single points in HSE06, DD-PBE0, HISS, with the search for lower states, in our DFT code (156 atoms): 42 s on one H200.", "HSE06 relaxation and single point, in our DFT code (156 atoms): 19 s on one H200.", "single points in r²SCAN, HSE06, DD-PBE0, HISS, with the search for lower states, in our DFT code (156 atoms): 111 s on one H200.", "single points in HSE06, with the search for lower states, in our DFT code (156 atoms): 31 s on one H200."]}